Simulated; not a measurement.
{"formula": "CaIrSi2", "space_group": "Cmcm", "property": "Mössbauer parameters", "of": {"nucleus": "193Ir"}, "method": {"name": "r²SCAN", "program": "dft", "known_error": "These runs use's own PAW data, which differ from the ground state's."}, "notes": ["Spin–orbit coupling is left out, which can move the gradients at and beside Ir. In our tests it moved some heavy elements' by next to nothing, and Bi's in Bi₂Se₃ by over half."], "caution": "The crystal's structure or ground state is in some doubt; see the notes after the results.", "structure": {"cell": {"a": 4.313, "b": 17.339, "c": 3.911}, "sites": [["Ca", "4c", 0, 0.1047, 0.25], ["Ir", "4c", 0, 0.3235, 0.25], ["Si", "4c", 0, 0.4604, 0.25], ["Si", "4c", 0, 0.7544, 0.25]], "relaxed_in": "r²SCAN", "starting_structure": "a calculated one from the Open Quantum Materials Database"}, "values": {"sites": {"Ir": {"isomer_shift_mm_per_s": 1.27, "quadrupole_splitting_mm_per_s": 2.84, "Vzz_1e21_V_per_m2": 17.2, "asymmetry": 0.67, "Vzz_axis": "along c"}}}, "ground_state": {"method": "r²SCAN", "program": "dft", "energy_above_hull_meV_per_atom": 19, "magnetic_order": "none"}, "notes_on_the_results": {"notes": ["The parameters are for atoms at rest. Velocities are for the γ ray of 73 keV. The splitting has the sign of eQVzz, for the ground level's tabulated quadrupole moment Q of +751 mb (Stone, IAEA, INDC(NDS)-0833, 2021).", "By Löwdin's projections in the DFT code, Ir's d orbitals hold 8.18 electrons, and dxy + dx²−y² − (dxz + dyz)/2 − dz² is −0.04, with z along the axis of Vzz. These counts move charge from anions to cations, so they compare only between sites with like neighbours, and to about 0.03 electron. A positive imbalance makes Vzz more positive, but uneven p orbitals, which aren't counted, often outweigh it.", "The isomer shift is against Ir metal, from the density at the nucleus by a straight line that is fitted to the measured shifts of 7 sites. So few sites make the known error itself unsure, and five of them are complex ions, which we calculated in salts of our own choice.", "The remaining notes are on the crystal's structure and ground state.", "Learned potentials relaxed some other structures of this formula and put them higher, and DFT didn't calculate them, so one may still be lower."]}, "run_times": {"this_property": ["r²SCAN single point with electric field gradients (8 atoms, 2,816 k-points): 2.1 min on 4 vCPUs (Intel Xeon).", "r²SCAN single point with electric field gradients on a coarser k-mesh as a check (8 atoms, 1,200 k-points): 25 s on 4 vCPUs (Intel Xeon).", "r²SCAN single point (8 atoms, 576 k-points): 18 s on 4 vCPUs (AMD EPYC).", "Together these used 11 vCPU-minutes."]}}